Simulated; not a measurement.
{"material": "amorphous SiO₂/largely crystalline HfO₂ with an oxide layer of 75% Ga and 25% Ti", "family": "dipole layers between amorphous silica and largely crystalline hafnia", "design": {"dopant": "Ga", "codopant": "Ti", "share": 25}, "added_cations_1e14_per_cm2": {"Ga": 5.44, "Ti": 1.81}, "method": "Learned potentials made this structure. NEP89 quenched the two films, and PET-MAD relaxed them, and then, with every mass set to 25 u, melted the middle of the stack at 5000 K, held it at 3200 K for 4.5 ps, cooled it to 1400 K in 9 ps and then to 100 K, and relaxed it. r²SCAN at 500 eV (PAW, Γ point, dipole correction) then relaxed it for up to 12 steps, towards 0.12 eV/Å. Atoms tagged 0 stayed where the potentials put them, and those tagged 2 moved as one body. The undoped stacks' and crystalline oxides' values were calculated beforehand in the DFT code, with the same PAW files. A threshold shift is the vacuum step of a blank, which is the same stack with a layer of HfO₂, less this stack's.", "check_against_measurements": "This method missed its check: for six elements, differences between mean shifts were 0.32 V off, where 0.25 was allowed and predicting no change gives 0.44. That supports a large change's direction, and not its size. The other quantities are unchecked. No measured shift was compared for Ga. Measured with Ti alone, in other stacks: about +0.25 V for 1 nm of its oxide (Maeng et al., Applied Physics Letters 96, 082905, 2010).", "limits": "There is no silicon channel, gate metal or fixed charge, and the layer was put at the interface by hand. The potentials have no explicit long-range electrostatics. PET-MAD's energies favour large dipoles more than r²SCAN's do, so it probably exaggerates differences between layers. The slab's free faces can set its gap. The melt's height is fixed by an assumed volume for each oxide, which the added thickness mostly repeats.", "note": "This is one small glass. Its step scatters from glass to glass by 0.6 to 1.2 V, depending on the layer, so only the mean of many is a prediction. A state's shares are as the DFT code divides it among the atoms, and another division would give other shares.", "zero_of_the_shifts": "The blank only adds HfO₂ to HfO₂, which should shift nothing, yet its vacuum step lies 0.26 ± 0.05 V from that of the stack with no layer, for an unknown cause. So the zero of these shifts is unsure by about that much, and those from the blank were mostly more negative than the measured ones.", "threshold_shift_of_all_cells_V": {"mean": 0.077, "standard_error": 0.066, "cells": 128, "mean_from_the_stack_with_no_layer": 0.342}, "r2SCAN": {"vacuum_step_hafnia_less_silica_eV": -1.971, "slab_gap_eV": 3.557, "highest_filled_state_shares": {"O": 0.96, "Si": 0.02, "Hf": 0.0, "Ga": 0.01, "Ti": 0.01}, "lowest_empty_state_shares": {"O": 0.23, "Si": 0.02, "Hf": 0.01, "Ga": 0.03, "Ti": 0.71}, "threshold_shift_V": 1.424, "largest_force_left_eV_per_angstrom": 0.076, "dopants": {"Ga": {"effective_coordination_number": 4.04, "oxygen_bond_angstrom": 1.867, "share_of_its_oxygens_on_Si": 0.45, "share_of_its_oxygens_on_Hf": 0.59}, "Ti": {"effective_coordination_number": 4.24, "oxygen_bond_angstrom": 1.863, "share_of_its_oxygens_on_Si": 0.6, "share_of_its_oxygens_on_Hf": 0.3}}, "Si_O_Si_bridges": 39, "oxygens_on_one_Si": 18, "O_O_bonds": 0}, "structure_from_the_learned_potentials": {"cell_angstrom": [10.5, 10.5, 29.0], "elements": "O O Si Si O O O O O Si O O O Si Si Si O O Si O Si O O Si O Si O Si O O O O O O O Si Si O Si O Si Si Si O O O Si Si O Si O O O O Si O O Si O O O O O O Si O O O O O Si O Hf O O O O Hf Hf Hf O O O O O Hf O Hf O Hf O O O O Hf Hf O O Hf O O O Hf Hf Hf O O O O Hf O O Hf O O Hf Hf O O O O O O O O Hf O Hf O O O O Hf O O O Hf Hf O Hf O O Hf O O O O O O O O Ga O O O Ga Ga O O Ti Ga Ti Ga O Ga", "tags": "010111000101001111101011001110110110000000100001010000011011101101010011221212221111212121112222121211121222112221121122122111121112122122211212111111111111111111111", "positions_angstrom": [[4.548, 9.423, 6.386], [9.858, 3.46, 9.467], [1.286, 8.733, 8.995], [0.382, 2.277, 9.931], [2.808, 2.777, 13.272], [3.914, 1.791, 11.078], [8.358, 1.677, 8.556], [8.595, 7.397, 7.849], [8.01, 4.345, 7.661], [4.226, 5.583, 10.174], [7.079, 8.586, 5.896], [10.237, 1.044, 10.799], [4.397, 6.359, 8.772], [4.321, 5.8, 7.276], [5.244, 1.543, 16.307], [2.56, 2.075, 11.875], [9.026, 8.714, 10.292], [8.806, 6.142, 10.177], [9.317, 5.771, 11.659], [0.946, 1.65, 8.538], [9.344, 7.437, 9.316], [2.76, 8.645, 8.307], [5.998, 1.568, 9.787], [9.004, 3.671, 13.679], [8.089, 6.135, 5.67], [7.242, 4.876, 6.316], [7.895, 9.923, 13.309], [4.586, 2.403, 9.768], [10.408, 8.495, 15.176], [6.336, 0.711, 5.414], [6.146, 1.951, 17.661], [2.691, 6.038, 10.478], [6.229, 2.314, 7.453], [6.504, 8.248, 11.73], [2.724, 5.401, 12.902], [0.662, 1.818, 6.927], [0.393, 9.435, 6.32], [3.767, 2.085, 8.388], [6.037, 2.273, 5.856], [2.039, 2.406, 6.351], [8.977, 3.139, 8.125], [6.831, 1.205, 8.454], [0.674, 10.411, 11.514], [0.237, 0.528, 6.021], [6.647, 10.227, 7.833], [4.456, 2.57, 5.715], [3.451, 2.866, 6.97], [0.233, 9.864, 14.405], [1.895, 8.942, 5.878], [1.855, 6.256, 11.829], [9.952, 2.892, 6.842], [6.951, 3.549, 5.344], [3.434, 4.455, 7.252], [9.718, 8.455, 5.727], [8.378, 7.651, 6.262], [4.596, 4.017, 9.937], [1.558, 2.906, 10.859], [3.227, 8.516, 6.733], [8.282, 7.043, 16.066], [1.819, 7.618, 12.719], [1.917, 0.648, 12.176], [3.613, 6.975, 6.406], [6.29, 6.344, 13.727], [5.194, 6.062, 11.345], [6.135, 9.835, 6.335], [0.403, 5.634, 11.653], [0.512, 7.299, 9.171], [8.853, 6.969, 12.741], [0.296, 9.447, 7.933], [5.799, 5.492, 6.71], [5.647, 7.137, 12.467], [1.334, 9.435, 10.42], [1.446, 0.09, 22.126], [5.28, 8.845, 21.647], [8.276, 5.526, 18.615], [0.077, 0.094, 23.599], [9.547, 7.886, 18.741], [9.282, 1.84, 23.227], [1.445, 7.09, 22.125], [9.282, 8.839, 23.229], [6.766, 7.461, 19.967], [6.621, 0.034, 20.064], [6.955, 8.983, 18.032], [5.123, 7.314, 17.811], [5.326, 7.093, 23.605], [10.438, 6.789, 16.214], [8.137, 0.09, 23.655], [1.979, 3.846, 18.085], [2.557, 1.84, 21.843], [10.105, 5.384, 19.574], [3.581, 2.549, 18.793], [3.407, 5.203, 17.686], [0.078, 7.093, 23.6], [8.137, 3.591, 23.654], [4.03, 8.839, 23.23], [6.694, 7.091, 22.131], [1.376, 7.382, 17.418], [0.03, 5.346, 21.642], [2.079, 4.158, 14.42], [7.805, 1.841, 21.843], [3.293, 8.005, 15.757], [1.382, 0.058, 19.975], [7.641, 3.613, 18.093], [1.445, 3.591, 22.126], [5.146, 8.733, 19.407], [8.137, 7.09, 23.656], [5.326, 0.092, 23.604], [7.806, 5.342, 21.842], [4.341, 7.791, 13.195], [5.364, 1.796, 19.562], [7.808, 8.84, 21.843], [5.326, 3.592, 23.605], [4.029, 5.34, 23.231], [1.146, 3.776, 19.96], [0.364, 5.087, 17.755], [4.03, 1.839, 23.232], [7.082, 6.89, 17.723], [0.022, 3.2, 14.13], [0.031, 8.845, 21.643], [5.279, 5.345, 21.648], [1.079, 6.843, 20.048], [0.077, 3.592, 23.598], [2.885, 3.591, 23.654], [9.271, 0.232, 19.195], [8.618, 4.766, 14.796], [8.189, 9.158, 19.566], [3.979, 0.503, 16.698], [6.695, 0.09, 22.132], [1.009, 1.941, 18.105], [9.133, 3.451, 19.565], [8.952, 2.675, 16.909], [2.885, 0.09, 23.654], [2.626, 0.72, 18.495], [0.03, 1.845, 21.641], [2.559, 8.841, 21.839], [3.178, 8.237, 19.046], [9.282, 5.34, 23.228], [6.694, 3.591, 22.131], [5.279, 1.846, 21.647], [10.248, 1.84, 19.614], [6.549, 3.37, 19.863], [2.884, 7.09, 23.653], [1.029, 8.563, 19.05], [2.557, 5.341, 21.841], [9.773, 0.599, 15.094], [1.662, 9.865, 17.43], [0.998, 5.884, 14.902], [3.643, 5.406, 15.102], [4.227, 0.07, 19.492], [1.609, 3.163, 16.155], [4.594, 2.921, 15.809], [7.93, 6.377, 14.349], [8.793, 4.347, 12.217], [10.393, 9.723, 12.781], [6.268, 0.78, 15.325], [4.714, 4.653, 16.37], [8.228, 8.687, 11.94], [8.078, 2.34, 13.692], [6.375, 4.967, 17.055], [3.009, 7.036, 14.069], [3.273, 7.091, 17.488], [7.884, 0.723, 14.44], [2.766, 9.739, 15.926], [1.738, 10.377, 14.629], [10.408, 2.333, 15.871]]}, "structure_after_r2SCAN": {"cell_angstrom": [10.5, 10.5, 29.0], "elements": "O O Si Si O O O O O Si O O O Si Si Si O O Si O Si O O Si O Si O Si O O O O O O O Si Si O Si O Si Si Si O O O Si Si O Si O O O O Si O O Si O O O O O O Si O O O O O Si O Hf O O O O Hf Hf Hf O O O O O Hf O Hf O Hf O O O O Hf Hf O O Hf O O O Hf Hf Hf O O O O Hf O O Hf O O Hf Hf O O O O O O O O Hf O Hf O O O O Hf O O O Hf Hf O Hf O O Hf O O O O O O O O Ga O O O Ga Ga O O Ti Ga Ti Ga O Ga", "tags": "010111000101001111101011001110110110000000100001010000011011101101010011221212221111212121112222121211121222112221121122122111121112122122211212111111111111111111111", "positions_angstrom": [[4.548, 9.423, 6.386], [9.852, 3.432, 9.486], [1.286, 8.733, 8.995], [0.366, 2.236, 9.944], [2.955, 2.578, 13.28], [3.863, 1.659, 11.008], [8.358, 1.677, 8.556], [8.595, 7.397, 7.849], [8.01, 4.345, 7.661], [4.248, 5.548, 10.165], [7.079, 8.586, 5.896], [10.217, 0.989, 10.802], [4.397, 6.359, 8.772], [4.321, 5.8, 7.276], [5.134, 1.376, 16.306], [2.556, 1.951, 11.874], [9.004, 8.72, 10.263], [8.78, 6.148, 10.181], [9.307, 5.792, 11.661], [0.946, 1.65, 8.538], [9.341, 7.432, 9.31], [2.76, 8.645, 8.307], [6.004, 1.564, 9.79], [9.162, 3.736, 13.743], [8.089, 6.135, 5.67], [7.242, 4.876, 6.316], [7.865, 10.16, 13.105], [4.578, 2.364, 9.768], [10.321, 8.236, 15.096], [6.336, 0.711, 5.414], [6.027, 1.754, 17.673], [2.72, 5.957, 10.524], [6.229, 2.314, 7.453], [6.514, 8.196, 11.873], [2.64, 5.16, 12.929], [0.662, 1.818, 6.927], [0.393, 9.435, 6.32], [3.767, 2.085, 8.388], [6.037, 2.273, 5.856], [2.039, 2.406, 6.351], [8.977, 3.139, 8.125], [6.831, 1.205, 8.454], [0.633, 10.344, 11.524], [0.237, 0.528, 6.021], [6.647, 10.227, 7.833], [4.456, 2.57, 5.715], [3.451, 2.866, 6.97], [0.139, 9.66, 14.402], [1.895, 8.942, 5.878], [1.863, 6.106, 11.867], [9.952, 2.892, 6.842], [6.951, 3.549, 5.344], [3.434, 4.455, 7.252], [9.718, 8.455, 5.727], [8.378, 7.651, 6.262], [4.596, 3.972, 9.964], [1.534, 2.824, 10.918], [3.227, 8.516, 6.733], [8.196, 6.943, 16.134], [1.877, 7.445, 12.792], [1.858, 0.564, 12.242], [3.613, 6.975, 6.406], [6.423, 6.106, 13.663], [5.234, 6.016, 11.326], [6.135, 9.835, 6.335], [0.383, 5.622, 11.591], [0.512, 7.299, 9.171], [8.887, 7.019, 12.726], [0.296, 9.447, 7.933], [5.799, 5.492, 6.71], [5.695, 7.001, 12.515], [1.34, 9.406, 10.433], [1.289, -0.173, 22.178], [5.124, 8.581, 21.699], [8.238, 5.294, 18.651], [-0.079, -0.169, 23.651], [9.444, 7.762, 18.817], [9.126, 1.577, 23.278], [1.288, 6.827, 22.177], [9.126, 8.575, 23.281], [6.654, 7.208, 20.024], [6.466, -0.209, 20.127], [6.83, 8.752, 18.121], [5.052, 7.046, 17.815], [5.169, 6.83, 23.657], [10.418, 6.462, 16.116], [7.981, -0.173, 23.706], [1.903, 3.586, 18.103], [2.401, 1.577, 21.894], [10.045, 5.089, 19.605], [3.485, 2.298, 18.846], [3.303, 4.968, 17.608], [-0.078, 6.83, 23.651], [7.981, 3.328, 23.705], [3.874, 8.576, 23.282], [6.538, 6.827, 22.183], [1.247, 7.132, 17.422], [-0.126, 5.083, 21.694], [2.344, 3.901, 14.528], [7.649, 1.577, 21.894], [3.229, 7.803, 15.805], [1.235, -0.196, 19.995], [7.58, 3.366, 18.136], [1.289, 3.327, 22.177], [5.04, 8.463, 19.438], [7.98, 6.826, 23.708], [5.17, -0.171, 23.655], [7.65, 5.078, 21.894], [4.406, 7.573, 13.324], [5.266, 1.536, 19.595], [7.652, 8.576, 21.895], [5.17, 3.329, 23.657], [3.873, 5.077, 23.283], [1.054, 3.516, 20.0], [0.306, 4.828, 17.779], [3.874, 1.576, 23.284], [7.038, 6.676, 17.769], [0.113, 3.07, 14.108], [-0.126, 8.582, 21.694], [5.123, 5.082, 21.7], [0.952, 6.583, 20.089], [-0.079, 3.328, 23.649], [2.728, 3.328, 23.705], [9.03, 0.103, 19.242], [9.078, 4.988, 14.811], [8.066, 8.957, 19.643], [3.9, 0.313, 16.692], [6.538, -0.174, 22.183], [0.914, 1.701, 18.133], [9.042, 3.182, 19.59], [8.883, 2.539, 16.856], [2.729, -0.173, 23.706], [2.516, 0.475, 18.526], [-0.126, 1.582, 21.692], [2.402, 8.578, 21.891], [3.086, 7.919, 19.101], [9.125, 5.077, 23.279], [6.537, 3.328, 22.183], [5.122, 1.582, 21.699], [10.162, 1.574, 19.656], [6.448, 3.101, 19.91], [2.728, 6.827, 23.704], [0.931, 8.28, 19.053], [2.401, 5.078, 21.892], [9.676, 0.422, 15.061], [1.619, 9.601, 17.453], [1.289, 5.685, 15.037], [3.877, 5.226, 15.011], [4.112, -0.202, 19.488], [1.562, 2.911, 16.178], [4.416, 2.763, 15.863], [7.998, 6.428, 14.35], [8.81, 4.383, 12.298], [10.343, 9.587, 12.758], [6.187, 0.723, 15.276], [4.731, 4.49, 16.428], [8.223, 8.726, 11.912], [8.086, 2.534, 13.952], [6.385, 4.734, 17.083], [3.026, 6.815, 14.138], [3.178, 6.865, 17.501], [7.82, 0.796, 14.394], [2.696, 9.536, 15.931], [1.629, 10.189, 14.678], [10.355, 2.157, 15.824]]}, "run_times": ["melt and quench of 2 cells with the learned potential PET-MAD, 64 runs (165 atoms): 2,139 to 5,651 s each on 4 vCPUs (AMD EPYC, Intel Xeon).", "r²SCAN relaxation, 128 runs (165 atoms): 107 to 778 s each on 16 vCPUs (AMD EPYC, Intel Xeon).", "HSE06 single point, 4 runs (165 atoms): 545 to 797 s each on 16 vCPUs (AMD EPYC)."]}